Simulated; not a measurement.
{"formula": "Mg3Nb2O8", "space_group": "Cmce", "property": "doping limits", "method": {"name": "r²SCAN supercells of the charged native defects, at one k-point, corrected for their size, and set against HSE06's band edges", "program": "VASP 6.6.1, with our DFT code for the band edges and the permittivity, and pydefect 0.10.1 for the correction", "known_error": "Where two crystals' limits differed by 0.75 eV or more, the one with the lower value had reached the higher measured carrier density in 26 of 26 p-type pairs, mostly against three oxides, and 36 of 47 n-type ones, and in wide gaps the limits can be too hopeful by 0.7 eV or more."}, "notes": ["The limits are from vacancies of Mg, Nb and O; the vacancy of a whole NbO₄ ion; interstitial Mg, Nb and O; the antisites O on Mg, O on Nb, Mg on O, Nb on O, Nb on Mg and Mg on Nb. Net charges are in brackets, with any spin. With its electrons paired, each is taken at its usual charges, or, if it has none, at growing charges of both signs, up to one that is too great for it, and beyond 4 only as far as its ions' full charges lead. Unpaired electrons are tried where one of those states has a level for them. A listed state needn't be the defect's stable one anywhere in the gap, and at a high charge may include carriers that the host traps beside it. No molecular ion was calculated as an interstitial. The supercell has 78 atoms, and its images lie 10.5 Å apart. There, at one mean-value k-point, away from Γ, VASP relaxed 128 defect structures with PBEsol, and then, with r²SCAN, each defect's best at each charge that it held. A relaxation stops, often at its first step in the second functional, once it is predicted to gain under 4 meV more in the first or 8 meV in the second, and that gain is counted. One that runs out of steps may have up to 50 meV left. The size correction (after Kumagai and Oba) uses a static permittivity of 8.1 to 9.1 by axis.", "A limit is the Fermi level at which the first of these native defects costs nothing, and says nothing of whether a dopant dissolves or is shallow.", "The remaining notes are on the crystal's structure and ground state.", "In a wide-gap oxide of Ti, V, Nb, Ta, Mo or W, the gap in r²SCAN is typically 0 to 15% below the measured edge of absorption, by our tests."], "caution": "Some of these results are doubtful; see the notes after them.", "values": {"host_band_gap_eV": 6.11, "p_type_limit_above_valence_band_eV": 1.63, "n_type_limit_below_conduction_band_eV": 0.83, "growth_for_these_limits": "the best for each doping", "are_only_lower_bounds": true}, "structure": {"cell": {"a": 6.124, "b": 11.861, "c": 8.574}, "sites": [["Mg", "4a", 0, 0, 0], ["Mg", "8e", 0.25, 0.1305, 0.25], ["Nb", "8f", 0, 0.1246, 0.6176], ["O", "8f", 0, 0.0012, 0.2423], ["O", "8f", 0, 0.2434, 0.2322], ["O", "16g", 0.2418, 0.1162, 0.4917]], "relaxed_in": "r²SCAN", "starting_structure": "a guess, made by putting other elements into another crystal's structure, and relaxing or resizing it with learned potentials"}, "ground_state": {"method": "r²SCAN", "program": "our DFT code", "energy_above_hull_meV_per_atom": 46, "magnetic_order": "none"}, "notes_on_the_results": {"notes": ["Aligned by the mean electrostatic potential, HSE06's valence-band top lies 0.75 eV below r²SCAN's, and its conduction-band bottom 0.39 eV above r²SCAN's, whose gap is 4.97 eV with the supercell's settings. HSE06 can make a gap this wide too narrow, and both limits too hopeful. In our tests the limits were up to 0.7 eV too hopeful in main-group oxides and nitrides, and the gaps fell shortest in salts, while those of titanates and a tantalate were about right. The chemical potentials are bounded by the crystal's competing phases, calculated in our DFT code with r²SCAN at 0 K, and by O₂ at 1000 K and 1 bar, with free energies from CODATA and the NIST-JANAF tables. Any lower form of its own formula is ignored. These energies put the crystal 46 meV per atom above its competing phases of other formulas, so it is taken as level with them, which narrows the chemical potentials' range or fixes them.", "p-type limit: 1.63 eV, counted from the valence-band top into the gap. With the Fermi level there, the O vacancy (2+) costs nothing. This is with chemical potentials, counted from the elements at 0 K, of −4.93 eV for Mg, −7.70 eV for Nb and −1.10 eV for O, in equilibrium with O₂ gas at 1000 K and 1 bar, solid Mg₄Nb₂O₉ from the Materials Project and solid MgNb₂O₆ from the Materials Project.", "In that growth, with the Fermi level at the valence-band top, the formation energies, in the order in which the donors would pin it, are −3.27 eV for the O vacancy (2+), −2.89 eV for interstitial Mg (2+), −5.22 eV for Mg on O (4+), −3.34 eV for Nb on Mg (3+), −3.25 eV for the NbO₄ vacancy (3+), −5.59 eV for Nb on O (7+), −4.60 eV for Nb on O (6+, spin 1/2), −3.30 eV for Nb on O (5+), −1.60 eV for Mg on O (3+, spin 1/2), −2.58 eV for interstitial Nb (5+), −1.02 eV for Nb on Mg (2+, spin 1/2), −1.93 eV for interstitial Nb (4+, spin 1/2), −1.05 eV for Nb on O (4+, spin 1/2), 0.86 eV for the NbO₄ vacancy (2+, spin 1/2), 0.92 eV for interstitial Mg (+, spin 1/2), 2.18 eV for Mg on O (2+), 1.24 eV for the O vacancy (+, spin 1/2), 4.52 eV for Nb on O (3+, spin 1), 5.03 eV for O on Mg (2+), 7.61 eV for Nb on O (2+, spin 1/2), 5.18 eV for O on Mg (+, spin 1/2), 6.12 eV for Mg on O (+, spin 1/2), 6.95 eV for O on Nb (+, spin 1) and 11.37 eV for Nb on O (+). Around the O vacancy (2+), one O atom nearby moves 3.1 Å, into the empty site (so that the vacancy is then on that atom's site), and then has 1 Nb at 1.87 Å and 2 Mg at 2.05 Å.", "n-type limit: 0.83 eV, counted from the conduction-band bottom into the gap. With the Fermi level there, the Mg vacancy (2−) costs nothing. This is with chemical potentials, counted from the elements at 0 K, of −2.19 eV for Mg, −0.86 eV for Nb and −3.84 eV for O, in equilibrium with solid Mg₄Nb₂O₉ from the Materials Project, solid MgNb₂O₆ from the Materials Project and solid MgNb₂O₄ from our own calculations. The limit depends on how stable solid MgNb₂O₄ really is, for which only a predicted structure was used.", "In that growth, with the Fermi level at the conduction-band bottom, the formation energies, in the order in which the acceptors would pin it, are −1.67 eV for the Mg vacancy (2−), −2.05 eV for O on Mg (4−), −1.33 eV for Mg on Nb (3−), −0.70 eV for interstitial O (2−), 0.56 eV for the Nb vacancy (5−), 0.76 eV for O on Mg (3−, spin 1/2), 2.55 eV for the Nb vacancy (4−, spin 1/2), 1.77 eV for Mg on Nb (2−, spin 1/2), 5.73 eV for O on Nb (6−, spin 1/2), 5.14 eV for O on Nb (5−), 4.88 eV for Mg on O (4−), 3.67 eV for Mg on O (3−, spin 1/2), 3.91 eV for Nb on O (3−), 6.20 eV for O on Nb (4−, spin 1/2), 3.23 eV for O on Mg (2−), 3.67 eV for Nb on O (2−, spin 1/2), 3.72 eV for Mg on O (2−, spin 1), 2.52 eV for interstitial O (−, spin 1/2), 8.70 eV for O on Nb (3−), 3.76 eV for the Mg vacancy (−, spin 1/2), 4.10 eV for Mg on O (−, spin 1/2), 4.32 eV for Nb on O (−), 10.87 eV for O on Nb (2−, spin 1/2), 7.01 eV for O on Mg (−, spin 1/2) and 13.68 eV for O on Nb (−, spin 1). Where a defect costs more at a greater charge, by these energies it never takes that charge with the Fermi level in the gap. For O on Nb (7−) and a lower form of Nb on O (3−) there is only a rough estimate from PBEsol, by which each would pin the Fermi level later. Around the Mg vacancy (2−), its 6 nearest O (at first 2.04 to 2.17 Å away) move about 0.2 Å outwards.", "The O vacancy (3+), O on Mg (4+), O on Mg (3+), O on Nb (3+) and O on Nb (2+) are left out, since each doesn't hold that charge here, and takes electrons from the valence band or from distant atoms. Mg on Nb (4−) is left out, since it doesn't hold that charge here, and gives electrons to the conduction band or to distant atoms. Whether a defect holds a charge was tested only in PBEsol or r²SCAN, so a state that is left out might be held with the Fermi level between r²SCAN's band edge and HSE06's. A hole or an electron in a wide orbital that is made of a band's own states is taken to move with that band's edge from r²SCAN to HSE06. The formation energies above include that change, which is 0.75 eV for the Mg vacancy (−, spin 1/2).", "A self-trapped electron in the perfect crystal, which isn't counted here, costs nothing with the Fermi level 0.91 eV below the conduction-band bottom, so by this method it pins the Fermi level there first."]}, "run_times": {"this_property": ["Our DFT code, r²SCAN single point (26 atoms, 45 k-points): 11 s on 4 vCPUs (Intel Xeon).", "Our DFT code, HSE06 single point with band energies (26 atoms, 3×3×3 k-mesh, bands at 4 k-points): 2.0 min on 16 vCPUs (Intel Xeon).", "Our DFT code, r²SCAN single point with band energies (26 atoms, 90 k-points, bands at 4 k-points): 23 s on 4 vCPUs (Intel Xeon).", "Our DFT code, r²SCAN DFPT Γ-point phonons, permittivity and Born charges with their ground state (26 atoms, 45 k-points, further k-points of its own for the field's response): 55 s on 16 vCPUs (AMD EPYC).", "pydefect, finite-size charge corrections, 181 runs: 2 to 4 s each on 4 vCPUs, summing to 6.7 min.", "Its runs, timed or not, include those on the perfect crystal, and any on an element, but not those behind its hull of competing phases."]}}